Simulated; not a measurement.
{"formula": "V4CrRu3", "space_group": "Pmmm", "property": "electric field gradients and quadrupole couplings", "method": {"name": "r²SCAN", "program": "dft", "known_error": "In our tests on 74 crystals, none a known magnet or with a U, 83 quadrupole couplings lay typically 10% from the measured ones, but small ones can be far off, and in four salts with nearly degenerate d orbitals Fe's Mössbauer splittings were mostly 1.6 to 3 times too large."}, "notes": ["The gradients are for atoms at rest. Vzz is the tensor's principal value of largest size. A coupling is the size of eQVzz/h, for the isotope's tabulated quadrupole moment Q (Stone, IAEA, INDC(NDS)-0833, 2021). A site's number counts its element's sites in the structure's order.", "The gradients are those of the magnetic state, whose order, uneven filling of the orbitals or slight distortion can give a site a gradient or an asymmetry that the structure's symmetry forbids. Where it makes a site's atoms differ, the largest is given. An NQR line leaves out the hyperfine field of that order, which would split it.", "The remaining notes are on the crystal's structure and ground state.", "r²SCAN puts the magnetic metals Cr, Fe and Co too low in energy beside many of their compounds, so one that has been made can seem unstable, most of all where that element is among its competing phases.", "r²SCAN can give a metal moments that are too large, or that the real one lacks, and can choose the wrong order."], "caution": "Some of these results are doubtful; see the notes after them.", "values": {"sites": {"V1": {"Vzz_1e21_V_per_m2": -0.73, "asymmetry": 0.0, "Vzz_axis": "along b", "isotope": "51V", "quadrupole_coupling_size_MHz": 0.919, "highest_NQR_line_MHz": 0.197}, "V2": {"Vzz_1e21_V_per_m2": -0.64, "asymmetry": 0.69, "Vzz_axis": "along a", "isotope": "51V", "quadrupole_coupling_size_MHz": 0.802, "highest_NQR_line_MHz": 0.163}, "V3": {"Vzz_1e21_V_per_m2": -0.07, "asymmetry": 0.78, "Vzz_axis": "along c", "isotope": "51V", "quadrupole_coupling_size_MHz": 0.091, "highest_NQR_line_MHz": 0.018}, "Cr": {"Vzz_1e21_V_per_m2": -2.21, "asymmetry": 0.02, "isotope": "53Cr", "quadrupole_coupling_size_MHz": 8.01, "highest_NQR_line_MHz": 4.01}, "Ru1": {"Vzz_1e21_V_per_m2": 0.19, "asymmetry": 0.3, "isotope": "101Ru", "quadrupole_coupling_size_MHz": 2.08, "highest_NQR_line_MHz": 0.613}, "Ru2": {"Vzz_1e21_V_per_m2": 1.7, "asymmetry": 0.02, "isotope": "101Ru", "quadrupole_coupling_size_MHz": 18.9, "highest_NQR_line_MHz": 5.66}}}, "structure": {"cell": {"a": 2.972, "b": 4.218, "c": 8.427}, "sites": [["V", "1a", 0, 0, 0], ["V", "1c", 0, 0, 0.5], ["V", "2r", 0, 0.5, 0.2409], ["Cr", "1f", 0.5, 0.5, 0], ["Ru", "1h", 0.5, 0.5, 0.5], ["Ru", "2s", 0.5, 0, 0.252]], "relaxed_in": "r²SCAN", "starting_structure": "a calculated one from the Alexandria database"}, "ground_state": {"method": "r²SCAN", "program": "dft", "energy_above_hull_meV_per_atom": 11, "magnetic_order": "ferrimagnetic"}, "notes_on_the_results": {"notes": ["At V3, a coarser mesh of k-points changes the gradient by 31%.", "By Löwdin's projections, V1's d orbitals hold 3.84 electrons, and dxy + dx²−y² − (dxz + dyz)/2 − dz² is −0.15, with z along the axis of Vzz; V2's d orbitals hold 3.81 electrons, and dxy + dx²−y² − (dxz + dyz)/2 − dz² is −0.04, with z along the axis of Vzz; V3's d orbitals hold 3.83 electrons, and dxy + dx²−y² − (dxz + dyz)/2 − dz² is −0.07, with z along the axis of Vzz. These counts move charge from anions to cations, so they compare only between sites with like neighbours, and to about 0.03 electron. A positive imbalance makes Vzz more positive, but uneven p orbitals, which aren't counted, often outweigh it.", "At Cr, Ru1 and Ru2, a coarser mesh of k-points may change the gradient by up to a quarter, or by 0.04 × 10²¹ V/m² where it is small."]}, "run_times": {"this_property": ["r²SCAN single point with electric field gradients, 2 runs (8 atoms, spin-polarised): 83 s (1,760 k-points) and 2.5 min (3,640 k-points) on 16 vCPUs (AMD EPYC).", "r²SCAN single point (8 atoms, 840 k-points, spin-polarised): 49 s on 16 vCPUs (AMD EPYC).", "Together these used 74 vCPU-minutes."]}}